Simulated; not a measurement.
{"formula": "CaRhSb2", "space_group": "R3m", "property": "Mössbauer parameters", "of": {"nucleus": "121Sb"}, "method": {"name": "r²SCAN+rVV10", "program": "dft", "known_error": "In our tests its isomer shifts missed 16 measured ones by 0.5 mm/s on average, and its quadrupole couplings missed 83 measured ones of various elements, three of them Sb's, by 10% in the median."}, "notes": ["The parameters are for atoms at rest. Velocities are for the γ ray of 37.13 keV. The coupling is eQVzz, for the ground level's tabulated quadrupole moment Q of −543 mb (Stone, IAEA, INDC(NDS)-0833, 2021). A site's number counts its element's sites in the structure's order.", "The isomer shift is against InSb, from the density at the nucleus by a straight line that is fitted to the measured shifts of 16 sites. In our tests that line put InSb itself at +0.47 mm/s, and not at zero. How well it ranks similar crystals hasn't been tested.", "Spin–orbit coupling is left out, which can move the gradients at and beside Sb. In our tests it moved some heavy elements' by next to nothing, and Bi's in Bi₂Se₃ by over half."], "values": {"sites": {"Sb1": {"isomer_shift_mm_per_s": 0.72, "quadrupole_coupling_mm_per_s": -4.37, "Vzz_1e21_V_per_m2": 9.97, "asymmetry": 0, "Vzz_axis": "along c"}, "Sb2": {"isomer_shift_mm_per_s": 0.35, "quadrupole_coupling_mm_per_s": -2.36, "Vzz_1e21_V_per_m2": 5.39, "asymmetry": 0, "Vzz_axis": "along c"}}, "mean_isomer_shift_mm_per_s": 0.54}, "structure": {"cell": {"a": 4.248, "c": 18.69}, "sites": [["Ca", "3a", 0, 0, 0], ["Rh", "3a", 0, 0, 0.176], ["Sb", "3a", 0, 0, 0.5635], ["Sb", "3a", 0, 0, 0.78]], "relaxed_in": "r²SCAN+rVV10", "starting_structure": "a calculated one from the Alexandria database"}, "ground_state": {"method": "r²SCAN+rVV10", "program": "dft", "energy_above_hull_meV_per_atom": 116, "magnetic_order": "none"}, "notes_on_the_results": {"notes": ["By Löwdin's projections, Sb1's valence shell holds 1.58 s and 3.53 p electrons, of which the p orbital along the axis of Vzz holds 1.12 electrons, and the two across it 1.21 each on average; Sb2's valence shell holds 1.63 s and 3.53 p electrons, of which the p orbital along the axis of Vzz holds 1.16 electrons, and the two across it 1.18 each on average. These counts move charge from anions to cations, so they compare only between sites with like neighbours, and to about 0.03 electron. In our tests an imbalance of under 0.2 electron followed the gradient poorly. In a few test crystals an s electron was worth about −19 mm/s of shift, and a p electron +1."]}, "run_times": {"this_property": ["r²SCAN+rVV10 single point with electric field gradients, 2 runs (4 atoms): 16 s (5,324 k-points) and 41 s (10,976 k-points) on 16 vCPUs (Intel Xeon).", "r²SCAN+rVV10 single point (4 atoms, 2,560 k-points): 43 s on 4 vCPUs (Intel Xeon).", "Together these used 18 vCPU-minutes."]}}